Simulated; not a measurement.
{"what": "the Si 2p and O 1s XPS lines at a defect", "defect": "a vacancy of O", "place": "0.9 Å into the amorphous SiO₂ from interface 1, the Si face, (0001), of 4H-SiC under nitrided SiO₂", "stack": "nitrided SiO₂ on the polar faces of 4H-SiC", "series": ["XPS lines: the O vacancy in a stack of nitrided SiO₂ on the polar faces of 4H-SiC, by its depth at interface 1, the Si face, (0001), of 4H-SiC under nitrided SiO₂"], "model": "The clean cell has 283 atoms and is 11.1 × 11.1 Å in the plane. It repeats 15 Å of 4H-SiC and 12 Å of amorphous SiO₂, with no vacuum. In the plane the 4H-SiC has r²SCAN's lattice constant (a = 3.078 Å). The film is one small, fully bonded network of about 2.3 g/cm³, which stands in for the glass. It has five N atoms near interface 1, but its band edges and permittivity are taken as the pure oxide's. Interface 1 has six Si–O and five Si–N bonds to the film, with one C adatom on three Si. Interface 2 has three C–Si and three C–O bonds to the film, with eight threefold N atoms in place of C. The cell is one of 48 networks that were annealed by switching bonds under a model of springs, with three H atoms on chosen sorts of site. The learned potential PET-MAD relaxed the lowest, and r²SCAN chose among eight for a low energy, a clean gap, a small field in the channel and a usual density. The cell was aged until 47 anneals and pushes with PET-MAD proposed nothing that r²SCAN put 0.01 eV lower. r²SCAN then relaxed its atoms and its period. A real interface has many local structures, and this is only one.", "method": "XPS binding energies by ΔSCF in VASP 6.6.1, with plane waves to 420 eV and PAW potentials, in the screened hybrid HSE06, the meta-GGA r²SCAN and the GGA PBEsol, each self-consistent. A binding energy is the total energy with one core electron taken from one atom, less the ground state's, with the atoms held. The valence electrons relax about the hole. The hole is spherical and has no spin, and the other core electrons are frozen, so there are no multiplets, spin–orbit splittings, satellites or widths. The structures were relaxed beforehand in our DFT code's HSE06. The runs have the one k-point (¼, ¼, ¼). The electron leaves the cell, and the hole's periodic images are removed by this study's own solution of Komsa and Pasquarello's model, with the layers' calculated optical permittivities. That leaves a lone hole at its nearest interface, with the thick layer on each side going on for ever, and with any layer of under 8.5 Å between them as it is. No layer has free carriers. The defect has the lowest form that a search found near its site, from starts that were built by rule or proposed by learned potentials. It's named as it was built, and its bonds show what it became. Only a few of the added and near atoms have a hole. Most near ones were picked for a bond to an added atom or for the largest change of their potential in our DFT code, so they aren't typical. Each charge has the spin that a search for lower electronic states found in our DFT code, and keeps it with the hole. Of the charges that stayed at the defect, those given are up to three that HSE06 has lowest as the Fermi level crosses the gap of 4H-SiC, with the one at its top, and the neutral one of a bare O vacancy. None under −4 was tried, and those over +4 only for some impurities and added protons. The defect's own images are removed by that model too, with static permittivities, and its cell is lined up with the clean stack at the far atoms. The PAW files are C, H, N, O and Si_GW. VASP's warning from BRMIX comes once, as a charged cell's run starts from neutral atoms' densities, and is harmless there. Where mixing didn't settle, a run went on by direct minimisation, and any error from FEXCP is that first try's.", "known_errors": "Against measurements, this study's HSE06 values (r²SCAN's at metals) were off on average by 0.32 eV (28.4%) in 55 shifts of atoms at interfaces or defects (with the right sign in 50 of the 51 of 0.3 eV or more), 0.33 eV (12.1%) in 16 shifts between layers (with the right sign in 16 of the 16 of 0.3 eV or more) and 0.42 eV (42% of a typical shift of 1 eV) in 38 lines counted from another element's or from a metal's Fermi level. Our marks are 25% with nine right signs in ten for each of the first two groups, and 0.5 eV for the third. By those, the first misses. Without GeO₂'s values, whose miss led us to change Ge's PAW file, the first group was 0.29 eV (26.6%) off, and the first misses. 49 more measured values have no calculated one. A measured peak's assignment to a bonding is itself often inferred, and some were measured on another shell, as Ga's and Ge's 3d. Of the shifts in the first two groups, Si's 36 were 0.20 eV (10.8%) off; O's 12 were 0.50 eV (32.1%) off. As a test of the frozen core, HSE06's shifts between gas molecules were set against all-electron ΔSCF in PySCF: Si 2p was, on average over 5 shifts, 0.26 eV (12%) too large; O 1s was, on average over 15 shifts, 0.02 eV (1%) off. In r²SCAN, a cell of twice the area moved six shifts in three clean stacks by up to 0.04 eV (4% of a shift of 1 eV), and a 4 × 4 mesh of k-points by up to 0.01. A shift between two layers includes this model's interface dipole. Its error can only be judged from the band offsets, which have the functional's own error too. Over this study's defects the size checks average 0.02, 0.03 and 0.07 eV at charges 0, ±1 and ±2 (about 9, 3 and 6% of the initial-state changes), though far-reaching forms have none. At ±3 and ±4, where few have one, the correction for the defect's images averages 0.4 eV (25%). No higher charge has one, so those are the least sure. ", "notes": ["No value is given where a run didn't converge or gave no result. That is so in HSE06 for Si199 in charge +2.", "No value is given where the hole pulls an empty level under the filled ones, and draws electrons into it, which sudden photoemission need not do. That is so in r²SCAN and PBEsol for Si199 in charge +2 and Si175 in charge +2.", "No value is given where it wasn't run, as r²SCAN's hole had drawn electrons into an empty level. That is so in HSE06 for Si175 in charge +2.", "No value is given where the far atoms' levels don't move as a lone hole would move them, so that its images can't be removed. That is so in PBEsol for O251 in charge +2."], "conventions": "A shift is positive where the binding energy is higher, and counts from a layer's mean line in the clean stack: Si 2p from that of the 4H-SiC and O 1s from that of the amorphous SiO₂. A mean line is that of the layer's regular inner atoms, with their mean initial state and the mean screening of up to three of them. A shift's initial-state part is that of the core's Kohn–Sham level in the ground state, and its final-state part is the rest, which comes from how the hole is screened. Each binding energy is calculated as a difference from the same line in a gas, and put on an absolute scale by the measured Si 2p at 107.3 eV in SiH₄ (as given in Ozaki, arXiv:1607.05544, 2016) and O 1s at 539.9 eV in H₂O (as given in Huang, J. Chem. Theory Comput., 20, 7990, 2024). A shift uses no measured value. The valence edge of 4H-SiC is its bulk's, at the layer's middle in the clean stack, in each functional's own bands, and a crystal's includes spin–orbit coupling. Its distance from this cell's last filled level is our DFT code's, with r²SCAN's for PBEsol. A measurement from the Fermi level is higher by that level's height over the edge. An IAO charge is an atom's charge in our DFT code's intrinsic atomic orbitals, in HSE06, without the hole. Atoms keep their numbers in the clean stack. A depth counts from the plane that divides two layers, which an interface's own atoms can lie on either side of. Interface 1 is the Si face, (0001), of 4H-SiC under nitrided SiO₂. Interface 2 is the C face, (000-1), of 4H-SiC under nitrided SiO₂. Added atoms follow the last. A change is an atom's binding energy with the defect, less its own in the clean stack. Places in Å count from the defect's centre, with z across the layers. In the model of the images the defect is three Gaussian charges of either sign, at that centre and 4 Å above and below it, which add up to its own and are fitted to the far atoms' levels. A size check is what a cell of twice the area, relaxed again, would add to a line's initial-state part, going by the potential at that atom in our DFT code's HSE06. The values don't include it.", "mean_lines_of_the_clean_stack": [{"line": "Si 2p", "layer": "4H-SiC", "inner_atoms": 60, "of_which_a_hole_counts_in_the_mean": 1, "shift_eV": "the zero", "Si 2p binding energy from the valence edge of 4H-SiC, eV": {"HSE06": 99.23, "r²SCAN": 99.57, "PBEsol": 99.78}, "standard_deviation_of_their_initial_state_shifts_in_PBEsol_eV": 0.13, "slope_of_the_layer's_initial_state_shifts_along_z_in_PBEsol_eV_per_nm": -0.12, "part of the line that is screening by the other layers, in the continuum model, eV": 0.04}, {"line": "Si 2p", "layer": "amorphous SiO₂", "inner_atoms": 17, "of_which_a_hole_counts_in_the_mean": 3, "shift_eV": {"HSE06": 2.66, "r²SCAN": 2.72, "PBEsol": 2.51}, "Si 2p binding energy from the valence edge of 4H-SiC, eV": {"HSE06": 101.89, "r²SCAN": 102.29, "PBEsol": 102.29}, "standard_deviation_of_their_initial_state_shifts_in_PBEsol_eV": 0.18, "slope_of_the_layer's_initial_state_shifts_along_z_in_PBEsol_eV_per_nm": -0.11, "part of the line that is screening by the other layers, in the continuum model, eV": -0.16}, {"line": "O 1s", "layer": "amorphous SiO₂", "inner_atoms": 40, "of_which_a_hole_counts_in_the_mean": 3, "shift_eV": "the zero", "O 1s binding energy from the valence edge of 4H-SiC, eV": {"HSE06": 530.86, "r²SCAN": 531.33, "PBEsol": 531.56}, "standard_deviation_of_their_initial_state_shifts_in_PBEsol_eV": 0.13, "slope_of_the_layer's_initial_state_shifts_along_z_in_PBEsol_eV_per_nm": -0.11, "part of the line that is screening by the other layers, in the continuum model, eV": -0.16}], "the_same_atoms_in_the_clean_stack": [{"atom": "Si199", "place": "1.5 Å into the amorphous SiO₂ from interface 1", "bonds_angstrom": {"O266": 1.583, "O268": 1.633, "O251": 1.645, "N188": 1.731}, "iao_charge": 1.74, "Si 2p shift, eV": {"HSE06": 1.84, "r²SCAN": 1.91, "PBEsol": 1.71}, "parts_of_PBEsol's_shift_eV": {"initial_state": 0.67, "final_state": 1.04}}, {"atom": "Si175", "place": "0.8 Å into the 4H-SiC from interface 1", "bonds_angstrom": {"O268": 1.647, "C160": 1.853, "C159": 1.87, "C157": 1.889}, "iao_charge": 1.27, "Si 2p shift, eV": {"HSE06": 0.37, "r²SCAN": 0.38, "PBEsol": 0.33}, "parts_of_PBEsol's_shift_eV": {"initial_state": 0.01, "final_state": 0.32}}, {"atom": "O251", "place": "0.9 Å into the amorphous SiO₂ from interface 1", "bonds_angstrom": {"Si199": 1.645, "Si180": 1.663}, "bond_angles_degrees": [123], "iao_charge": -0.9, "O 1s shift, eV": {"HSE06": -0.65, "r²SCAN": -0.64, "PBEsol": -0.66}, "parts_of_PBEsol's_shift_eV": {"initial_state": 0.14, "final_state": -0.8}}], "with_the_defect": [{"charge": "+2", "net_spin_moment_mu_B": 0, "Fermi levels at which our DFT code's HSE06 has it lowest of the charges that stayed at the defect, in eV over the valence edge of 4H-SiC where that layer comes nearest, in a gap of 3.13 eV": [0.0, 0.24], "place": "0.9 Å into the amorphous SiO₂ from interface 1", "atoms_with_a_hole": [{"atom": "Si199", "which": "2.3 Å from the defect's centre", "place": "1.7 Å into the amorphous SiO₂ from interface 1", "bonds_angstrom": {"O266": 1.544, "O251": 1.576, "N188": 1.638}, "bond_angles_degrees": [116, 121, 122], "iao_charge": 1.75, "size_check_eV": 0.04}, {"atom": "Si175", "which": "2.0 Å from the defect's centre", "place": "1.1 Å into the 4H-SiC from interface 1", "bonds_angstrom": {"C160": 1.785, "C159": 1.804, "C157": 1.814}, "bond_angles_degrees": [114, 120, 121], "iao_charge": 1.15, "size_check_eV": -0.01}, {"atom": "O251", "which": "2.6 Å from the defect's centre", "place": "0.9 Å into the amorphous SiO₂ from interface 1", "bonds_angstrom": {"Si199": 1.576, "Si180": 1.709}, "bond_angles_degrees": [131], "iao_charge": -0.85, "O 1s shift, eV": {"HSE06": 1.61, "r²SCAN": 1.54}, "change_eV": {"HSE06": 2.26, "r²SCAN": 2.19}, "size_check_eV": 0.04}], "near_atoms_angstrom": {"Si175": [0.01, 0.19, -1.99], "Si199": [-0.68, -2.04, 0.83], "O251": [0.58, -2.53, 0.02], "O266": [-0.53, -1.45, 2.25], "C159": [1.34, -1.02, -2.18], "N188": [-2.13, -1.81, 0.11], "C157": [-1.72, -0.31, -2.23], "C160": [0.52, 1.88, -2.21], "N187": [-2.96, 0.9, 0.2], "O232": [-0.4, 3.24, -0.03], "Si180": [0.83, -2.74, -1.66], "Si169": [-2.15, -2.05, -1.67], "Si170": [-2.99, 0.96, -1.56], "Si220": [-3.37, -0.69, 0.75], "Si166": [3.1, -0.33, -1.65], "Si178": [2.36, 2.21, -1.66], "Si176": [-0.74, 3.16, -1.64]}, "PBEsol's initial-state changes of the near atoms' lines, with no hole, eV": {"Si175 2p": 1.69, "Si199 2p": 2.33, "O251 1s": 2.25, "O266 1s": 2.09, "C159 1s": 1.66, "N188 1s": 2.15, "C157 1s": 1.62, "C160 1s": 1.36, "N187 1s": 1.13, "O232 1s": 0.91, "Si180 2p": 1.35, "Si169 2p": 1.28, "Si170 2p": 1.0, "Si220 2p": 1.24, "Si166 2p": 0.93, "Si178 2p": 0.91, "Si176 2p": 0.92}}, {"charge": "0", "net_spin_moment_mu_B": 0, "Fermi levels at which our DFT code's HSE06 has it lowest of the charges that stayed at the defect, in eV over the valence edge of 4H-SiC where that layer comes nearest, in a gap of 3.13 eV": [0.25, 3.13], "place": "0.9 Å into the amorphous SiO₂ from interface 1", "new_bonds_angstrom": {"Si175–Si199": 2.45}, "atoms_with_a_hole": [{"atom": "Si199", "which": "1.4 Å from the defect's centre", "place": "1.3 Å into the amorphous SiO₂ from interface 1", "bonds_angstrom": {"O266": 1.612, "O251": 1.662, "N188": 1.749, "Si175": 2.449}, "iao_charge": 1.33, "Si 2p shift, eV": {"HSE06": 1.1, "r²SCAN": 1.11, "PBEsol": 1.0}, "parts_of_PBEsol's_shift_eV": {"initial_state": 0.58, "final_state": 0.42}, "change_eV": {"HSE06": -0.75, "r²SCAN": -0.8, "PBEsol": -0.7}, "parts_of_PBEsol's_change_eV": {"initial_state": -0.09, "final_state": -0.61}, "size_check_eV": 0.01}, {"atom": "Si175", "which": "1.5 Å from the defect's centre", "place": "0.7 Å into the 4H-SiC from interface 1", "bonds_angstrom": {"C159": 1.891, "C160": 1.903, "C157": 1.904, "Si199": 2.449}, "iao_charge": 0.7, "Si 2p shift, eV": {"HSE06": -0.23, "r²SCAN": -0.26, "PBEsol": -0.22}, "parts_of_PBEsol's_shift_eV": {"initial_state": -0.17, "final_state": -0.05}, "change_eV": {"HSE06": -0.6, "r²SCAN": -0.64, "PBEsol": -0.55}, "parts_of_PBEsol's_change_eV": {"initial_state": -0.18, "final_state": -0.37}, "size_check_eV": 0.0}, {"atom": "O251", "which": "2.6 Å from the defect's centre", "place": "0.9 Å into the amorphous SiO₂ from interface 1", "bonds_angstrom": {"Si199": 1.662, "Si180": 1.664}, "bond_angles_degrees": [118], "iao_charge": -0.89, "O 1s shift, eV": {"HSE06": -0.92, "r²SCAN": -0.91, "PBEsol": -0.92}, "parts_of_PBEsol's_shift_eV": {"initial_state": 0.14, "final_state": -1.06}, "change_eV": {"HSE06": -0.27, "r²SCAN": -0.27, "PBEsol": -0.25}, "parts_of_PBEsol's_change_eV": {"initial_state": 0.0, "final_state": -0.25}, "size_check_eV": 0.0}], "near_atoms_angstrom": {"Si199": [-0.43, -1.28, 0.46], "Si175": [-0.01, 0.08, -1.53], "O266": [-0.43, -1.06, 2.06], "O251": [0.61, -2.5, 0.02], "N188": [-2.08, -1.77, 0.12], "C159": [1.34, -1.05, -2.21], "C160": [0.5, 1.8, -2.14], "C157": [-1.73, -0.34, -2.25], "N187": [-2.97, 0.92, 0.2], "O232": [-0.43, 3.25, 0.0], "Si180": [0.85, -2.75, -1.61], "Si169": [-2.15, -2.05, -1.62], "Si220": [-3.31, -0.72, 0.73], "Si170": [-2.97, 0.92, -1.57], "Si166": [3.07, -0.38, -1.66], "Si178": [2.33, 2.16, -1.64], "Si176": [-0.72, 3.11, -1.61]}, "PBEsol's initial-state changes of the near atoms' lines, with no hole, eV": {"Si199 2p": -0.09, "Si175 2p": -0.18, "O266 1s": 0.13, "O251 1s": 0.0, "N188 1s": -0.02, "C159 1s": 0.02, "C160 1s": 0.22, "C157 1s": -0.01, "N187 1s": 0.12, "O232 1s": 0.05, "Si180 2p": -0.06, "Si169 2p": -0.05, "Si220 2p": 0.01, "Si170 2p": 0.0, "Si166 2p": 0.01, "Si178 2p": 0.0, "Si176 2p": 0.01}}], "agreement_of_the_functionals_on_the_changes": {"margin": 0.1, "all methods": {"on_each_atom's_sign": {"agree": 4, "disagree": 0}, "on_each_pair's_order": {"agree": 6, "disagree": 0}}, "r²SCAN against HSE06": {"on_each_atom's_sign": {"agree": 4, "disagree": 0}, "on_each_pair's_order": {"agree": 6, "disagree": 0}, "mean_difference": -0.04, "mean_absolute_difference_as_percent_of_the_mean_size": 4.1, "mean_absolute_difference_in_changes_between_atoms_as_percent_of_their_mean_size": 2.4}, "PBEsol against HSE06": {"on_each_atom's_sign": {"agree": 3, "disagree": 0}, "on_each_pair's_order": {"agree": 3, "disagree": 0}, "mean_difference": 0.04, "mean_absolute_difference_as_percent_of_the_mean_size": 7.4, "mean_absolute_difference_in_changes_between_atoms_as_percent_of_their_mean_size": 6.3}}, "median minutes for one hole on 32 CPUs, with each functional starting from the last one's orbitals": {"PBEsol": 3.2, "r²SCAN": 3.9, "HSE06": 19.5}, "run_times": ["single points of the ground state in VASP, in PBEsol, then r²SCAN, then HSE06, 3 runs (282 to 283 atoms): 1,956 to 2,586 s each on 32 vCPUs (AMD EPYC, Intel Xeon).", "single points with a core hole in VASP, in PBEsol, then r²SCAN, then HSE06, 15 runs (282 to 283 atoms): 1,150 to 3,521 s each on 32 vCPUs (AMD EPYC, Intel Xeon).", "single points with a core hole in VASP, in PBEsol, then r²SCAN, 2 runs (282 atoms): 855 to 1,126 s each on 32 vCPUs (AMD EPYC)."]}